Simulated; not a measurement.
{"series": "Permittivity and gap: rock-salt MgO with n times 1 Sc for Mg and 1 Li for Mg, in the lowest arrangement found, stress-free", "what_changes": "the share", "about": "These values are gathered from the members' own records, and the series may have further members that aren't given here. A pair of members is compared in the methods that have both. The methods disagree on it if two put it in opposite orders, each by more than any stated margin, and it's otherwise too close to tell if one is within that margin. Signs are counted likewise. A percentage is null where the mean size is within the margin. Agreement between methods doesn't show that they're right.", "quantities": [{"quantity": "1000 over the mean static permittivity", "methods_and_checks": [{"for": ["n = 0"], "about": "DFT in VASP at 0 K, in small ordered cells, from structures that the learned potential PET-MAD proposed. Each functional has its own relaxations. Of the checks against measurements that bear on such cells, r²SCAN+rVV10 passed 2 and missed none, as the members' records say. Measured films of about Mg₁₃Be₃O₁₆ have a permittivity of 18 (Lee and others), nearly twice MgO's, which this method misses: r²SCAN+rVV10 gives about 9.6, against MgO's 9.5."}, {"for": ["n = 1 in 16 formula units, Mg₁₄ScLiO₁₆", "n = 2 in 16 formula units, Mg₁₂Sc₂Li₂O₁₆"], "about": "DFT in VASP at 0 K, in small ordered cells, from structures that the learned potential PET-MAD proposed. Each functional has its own relaxations. Of the checks against measurements that bear on such cells, r²SCAN+rVV10 passed 2 and missed 1, as the members' records say. It missed the check of changes with doping and alloying. A doped cell is one arrangement in one shape of cell, either of which can decide the sign of a change. Measured films of about Mg₁₃Be₃O₁₆ have a permittivity of 18 (Lee and others), nearly twice MgO's, which this method misses: r²SCAN+rVV10 gives about 9.6, against MgO's 9.5."}], "members": [{"member": "n = 0", "r²SCAN+rVV10": 105.7, "PBEsol": 99.1, "LDA": 106.3}, {"member": "n = 1 in 16 formula units, Mg₁₄ScLiO₁₆", "r²SCAN+rVV10": 94.1, "PBEsol": 87.6, "LDA": 93.8}, {"member": "n = 2 in 16 formula units, Mg₁₂Sc₂Li₂O₁₆", "note": "As the cell repeats, its added Sc and Li atoms form endless rows of sites under 4 Å apart.", "r²SCAN+rVV10": 85.1, "PBEsol": 79.3, "LDA": 84.8}], "agreement": {"margin": 0.8, "all methods": {"on_each_member's_sign": {"agree": 3, "disagree": 0}, "on_each_pair's_order": {"agree": 3, "disagree": 0}}, "PBEsol against r²SCAN+rVV10": {"on_each_member's_sign": {"agree": 3, "disagree": 0}, "on_each_pair's_order": {"agree": 3, "disagree": 0}, "mean_difference": -6.3, "mean_absolute_difference_as_percent_of_the_mean_size": 6.6, "mean_absolute_difference_in_changes_between_members_as_percent_of_their_mean_size": 3.9}, "LDA against r²SCAN+rVV10": {"on_each_member's_sign": {"agree": 3, "disagree": 0}, "on_each_pair's_order": {"agree": 3, "disagree": 0}, "mean_difference": 0.0, "mean_absolute_difference_as_percent_of_the_mean_size": 0.4, "mean_absolute_difference_in_changes_between_members_as_percent_of_their_mean_size": 4.4}}}, {"quantity": "the permittivity between fields of ±1 MV/cm along the most polarisable axis", "methods_and_checks": [{"for": ["n = 0"], "about": "DFT in VASP at 0 K, in small ordered cells, from structures that the learned potential PET-MAD proposed. Each functional has its own relaxations. For such cells it has no check against measurements."}, {"for": ["n = 1 in 16 formula units, Mg₁₄ScLiO₁₆", "n = 2 in 16 formula units, Mg₁₂Sc₂Li₂O₁₆"], "about": "DFT in VASP at 0 K, in small ordered cells, from structures that the learned potential PET-MAD proposed. Each functional has its own relaxations. For such cells it has no check against measurements. A doped cell is one arrangement in one shape of cell, either of which can decide the sign of a change."}], "members": [{"member": "n = 0", "r²SCAN+rVV10": 9.47, "PBEsol": 10.1, "LDA": 9.4}, {"member": "n = 1 in 16 formula units, Mg₁₄ScLiO₁₆", "r²SCAN+rVV10": 10.7, "PBEsol": 11.6, "LDA": 10.8}, {"member": "n = 2 in 16 formula units, Mg₁₂Sc₂Li₂O₁₆", "note": "As the cell repeats, its added Sc and Li atoms form endless rows of sites under 4 Å apart.", "r²SCAN+rVV10": 12.0, "PBEsol": 12.9, "LDA": 12.1}], "agreement": {"margin": 0.4, "all methods": {"on_each_member's_sign": {"agree": 3, "disagree": 0}, "on_each_pair's_order": {"agree": 3, "disagree": 0}}, "PBEsol against r²SCAN+rVV10": {"on_each_member's_sign": {"agree": 3, "disagree": 0}, "on_each_pair's_order": {"agree": 3, "disagree": 0}, "mean_difference": 0.81, "mean_absolute_difference_as_percent_of_the_mean_size": 7.6, "mean_absolute_difference_in_changes_between_members_as_percent_of_their_mean_size": 10.7}, "LDA against r²SCAN+rVV10": {"on_each_member's_sign": {"agree": 3, "disagree": 0}, "on_each_pair's_order": {"agree": 3, "disagree": 0}, "mean_difference": 0.0433, "mean_absolute_difference_as_percent_of_the_mean_size": 0.8, "mean_absolute_difference_in_changes_between_members_as_percent_of_their_mean_size": 6.7}}}, {"quantity": "the gap, in eV", "methods_and_checks": [{"for": ["n = 0"], "about": "DFT in VASP at 0 K, in small ordered cells, from structures that the learned potential PET-MAD proposed. Each functional has its own relaxations, but for the hybrids and any G₀W₀, which are on the r²SCAN+rVV10 structures. Of the checks against measurements that bear on such cells, HSE06 passed 1 and missed none, as the members' records say."}, {"for": ["n = 1 in 16 formula units, Mg₁₄ScLiO₁₆", "n = 2 in 16 formula units, Mg₁₂Sc₂Li₂O₁₆"], "about": "DFT in VASP at 0 K, in small ordered cells, from structures that the learned potential PET-MAD proposed. Each functional has its own relaxations, but for the hybrids and any G₀W₀, which are on the r²SCAN+rVV10 structures. Of the checks against measurements that bear on such cells, HSE06 passed 1 and missed none, as the members' records say. A doped cell is one arrangement in one shape of cell, either of which can decide the sign of a change."}], "members": [{"member": "n = 0", "r²SCAN+rVV10": 5.75, "PBEsol": 4.65, "LDA": 5.04, "HSE06": 6.66, "dielectric-dependent hybrid": 8.11, "G₀W₀": 7.8}, {"member": "n = 1 in 16 formula units, Mg₁₄ScLiO₁₆", "r²SCAN+rVV10": 5.81, "PBEsol": 4.75, "LDA": 5.13, "HSE06": 6.73, "dielectric-dependent hybrid": 8.02}, {"member": "n = 2 in 16 formula units, Mg₁₂Sc₂Li₂O₁₆", "note": "As the cell repeats, its added Sc and Li atoms form endless rows of sites under 4 Å apart.", "r²SCAN+rVV10": 5.09, "PBEsol": 4.54, "LDA": 4.53, "HSE06": 6.44, "dielectric-dependent hybrid": 7.64}], "agreement": {"margin": 0.02, "all methods": {"on_each_member's_sign": {"agree": 3, "disagree": 0}, "on_each_pair's_order": {"agree": 2, "disagree": 1}}, "PBEsol against r²SCAN+rVV10": {"on_each_member's_sign": {"agree": 3, "disagree": 0}, "on_each_pair's_order": {"agree": 3, "disagree": 0}, "mean_difference": -0.903, "mean_absolute_difference_as_percent_of_the_mean_size": 16.3, "mean_absolute_difference_in_changes_between_members_as_percent_of_their_mean_size": 76.4}, "LDA against r²SCAN+rVV10": {"on_each_member's_sign": {"agree": 3, "disagree": 0}, "on_each_pair's_order": {"agree": 3, "disagree": 0}, "mean_difference": -0.65, "mean_absolute_difference_as_percent_of_the_mean_size": 11.7, "mean_absolute_difference_in_changes_between_members_as_percent_of_their_mean_size": 20.8}, "HSE06 against r²SCAN+rVV10": {"on_each_member's_sign": {"agree": 3, "disagree": 0}, "on_each_pair's_order": {"agree": 3, "disagree": 0}, "mean_difference": 1.06, "mean_absolute_difference_as_percent_of_the_mean_size": 19.1, "mean_absolute_difference_in_changes_between_members_as_percent_of_their_mean_size": 61.1}, "dielectric-dependent hybrid against r²SCAN+rVV10": {"on_each_member's_sign": {"agree": 3, "disagree": 0}, "on_each_pair's_order": {"agree": 2, "disagree": 1}, "mean_difference": 2.37, "mean_absolute_difference_as_percent_of_the_mean_size": 42.8, "mean_absolute_difference_in_changes_between_members_as_percent_of_their_mean_size": 47.2}}}]}